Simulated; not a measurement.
{"formula": "Ba3AgAu", "space_group": "P-1", "property": "Mössbauer parameters", "of": {"nucleus": "197Au"}, "method": {"name": "r²SCAN", "program": "dft", "known_error": "Those of linear gold(I) were 11 to 38% too small, and those of square-planar gold(III) up to 1.9 mm/s off, most of all where the measured one is near zero."}, "notes": ["Spin–orbit coupling is left out, which can move the gradients at and beside Au. In our tests it moved some heavy elements' by next to nothing, and Bi's in Bi₂Se₃ by over half.", "The line was fitted to shifts from −1.47 to +2.45 mm/s, so one outside that range may be further off."], "caution": "The crystal's structure or ground state is in some doubt; see the notes after the results.", "values": {"sites": {"Au": {"isomer_shift_mm_per_s": null, "quadrupole_splitting_mm_per_s": -1.14, "Vzz_1e21_V_per_m2": -10.5, "asymmetry": 0.4, "Vzz_axis": "at 12° to its shortest bond (to Ag)"}}}, "structure": {"cell": {"a": 6.764, "b": 8.295, "c": 8.284, "alpha": 97.76, "beta": 105.68, "gamma": 106.83}, "sites": [["Ba", "2i", -0.0695, 0.4449, 0.2148], ["Ba", "2i", 0.259, 0.116, 0.893], ["Ba", "2i", 0.4294, 0.2108, 0.4621], ["Ag", "2i", 0.0677, 0.8413, 0.4878], ["Au", "2i", 0.2377, 0.8353, 0.1685]], "relaxed_in": "r²SCAN", "starting_structure": "a calculated one from the Alexandria database"}, "ground_state": {"method": "r²SCAN", "program": "dft", "energy_above_hull_meV_per_atom": 27, "magnetic_order": "none"}, "notes_on_the_results": {"notes": ["The parameters are for atoms at rest. Velocities are for the γ ray of 77.3 keV. The splitting has the sign of eQVzz, for the ground level's tabulated quadrupole moment Q of +547 mb (Stone, IAEA, INDC(NDS)-0833, 2021).", "At Au the isomer shift comes out as +7.30 mm/s.", "By Löwdin's projections in the DFT code, Au's d orbitals hold 9.71 electrons, and dxy + dx²−y² − (dxz + dyz)/2 − dz² is 0.00, with z along the axis of Vzz. These counts move charge from anions to cations, so they compare only between sites with like neighbours, and to about 0.03 electron. A positive imbalance makes Vzz more positive, but uneven p orbitals, which aren't counted, often outweigh it.", "The isomer shift is against a source in Pt, from the density at the nucleus by a straight line that is fitted to the measured shifts of 12 sites. It misses those by nearly a fifth of their range, so the shift isn't given as a value.", "The remaining notes are on the crystal's structure and ground state.", "The crystal's relaxation moved far from the starting structure."]}, "run_times": {"this_property": ["r²SCAN single point with electric field gradients (10 atoms, 960 k-points): 3.5 min on 16 vCPUs (Intel Xeon).", "r²SCAN single point with electric field gradients on a coarser k-mesh as a check (10 atoms, 490 k-points): 1.7 min on 16 vCPUs (Intel Xeon).", "r²SCAN single point (10 atoms, 240 k-points): 34 s on 16 vCPUs (AMD EPYC).", "Together these used 93 vCPU-minutes."]}}